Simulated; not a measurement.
{"formula": "Dy", "space_group": "R-3m", "property": "optical response and colour of a metal", "method": {"name": "r²SCAN", "program": "our DFT code", "known_error": "In our tests on 21 metals, its reflectance near 633 nm missed the measured one by 4 percentage points in the median, but by 19 to 28 in copper, TiN and AuAl₂, and in an earlier test by 38 in VN."}, "notes": ["The spectrum is that of independent particles, without local fields or spin–orbit coupling. The free electrons' damping isn't calculated, but taken as 0.1 eV. The transitions between bands are smeared by 0.1 eV, and their lifetimes, which would smooth peaks and dips, are left out.", "A reflectance is a flat surface's at normal incidence, and the colour is that of its mirror reflection in daylight. They and ε are means over polarisations. The film is free-standing and has that mean ε, and the sunlight is AM1.5G. The sphere is far smaller than the wavelength, and a value for a range is a mean over photon energy.", "These are the figures of the magnetic order that is given, and can change much with that order. The plasma energy and colour can be far off if the moments are false. The 4f electrons of Dy are held in the core, so every transition from or to them is missing.", "The lowest plasmon is taken as the first energy at which ε₁ rises through zero with an ε₂ under 2, or under 5 if that zero is sharp. The strongest peak of energy loss can lie far higher. Over 8 eV ε₁ often grazes zero, so the plasmon can be many eV wide, and another zero could have counted. Its energy hasn't been tested against measurement.", "The remaining notes are on the crystal's structure and ground state.", "Dy is calculated as trivalent, with its 4f electrons held in the core, so their moment and levels are left out. Its PAW file is pslibrary's, regenerated with an added f projector that was set by agreement with VASP.", "r²SCAN can give a metal moments that are too large, or that the real one lacks, and can choose the wrong order."], "values": {"unscreened_plasma_energy_of_free_electrons_eV": 3.01, "least_unscreened_plasma_energy_over_polarisations_eV": 1.88, "polarisation_of_plasmon_and_onset": "across c", "lowest_plasmon_eV": 12.13, "interband_onset_eV": null, "reflectance_percent": {"450 nm": 55, "550 nm": 54, "633 nm": 56, "650 nm": 56}, "permittivity_at_633_nm": {"ε1": -2.4, "ε2": 20}, "interband_ε2": {"0.5 eV": 50, "0.75 eV": 32, "1 eV": 29, "1.25 eV": 28, "1.5 eV": 26, "2 eV": 19, "3 eV": 12, "5 eV": 3.5}, "plasmonic_quality_−ε1/ε2_at_633_nm": 0.12, "colour_CIELAB": {"L*": 79, "a*": 1, "b*": -1, "C*": 2}, "sunlight_absorbed_by_an_opaque_piece_percent": 43, "daylight_through_a_10_nm_film_percent": 25, "width_of_hyperbolic_range_eV": 0.05, "absorption_of_a_small_sphere_in_water_um2_per_um3": {"400 to 700 nm": 17, "700 to 1350 nm": 5.1}, "mean_interband_ε2_from_800_to_2500_nm": 32}, "structure": {"cell": {"a": 3.588, "c": 25.791}, "sites": [["Dy", "3a", 0, 0, 0], ["Dy", "6c", 0, 0, 0.2224]], "relaxed_in": "r²SCAN", "starting_structure": "a calculated one from the Materials Project"}, "ground_state": {"method": "r²SCAN", "program": "our DFT code", "energy_above_hull_meV_per_atom": 0, "magnetic_order_without_4f_moments": "antiferromagnetic"}, "notes_on_the_results": {"notes": ["The free electrons' plasma energy is 3.01 eV (3.4 across c and 1.9 along c). The plasmon is given for light polarised across c, where the crystal conducts best. That polarisation's ε₁ first rises through zero at 0.65 eV, but with an ε₂ of 24 that is too damped to count as a plasmon. The lowest zero that is sharp, or has little loss, is the plasmon at 12.13 eV. By axis, the lowest plasmons are: none under 8 eV (a zero at 0.65 eV is too damped) across c and 7.63 eV (a zero at 0.16 eV is too damped) along c.", "Up to 8 eV, the mean ε₂ of the transitions between bands has a local peak of 51 at 0.5 eV. For light polarised across c, the ε₂ of the transitions between bands is already over 1 at 0.3 eV, the lowest energy that is looked at, so no onset is given. A clear window, in which it stays under 1 just above the plasmon, is looked for only where the plasmon lies under 5 eV.", "The absorption of a small sphere of it in water has no strong, clear peak between 0.5 and 5 eV, but rises to 136 μm² per μm³ by 5 eV. The sphere's plasmon needs ε₁ near −3.5 and a small ε₂.", "From 0.3 eV, the lowest energy that is looked at, to 0.35 eV the crystal is hyperbolic: ε₁ is negative for one polarisation and positive for another, and in both larger in size than ε₂. The loss matters least at 0.30 eV, where ε is −72 + 50i across c and 84 + 52i along c. Its upper end is set by the negative ε₁, and just beyond it ε is −40 + 41i across c."]}, "run_times": {"this_property": ["Our DFT code, r²SCAN single point with independent-particle optics (3 atoms, 2,700 k-points, 42 empty bands, spin-polarised): 21 min on 4 vCPUs (AMD EPYC)."]}}